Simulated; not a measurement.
{"formula": "CaPt2Si4", "space_group": "Pnma", "property": "Bader charges", "method": {"name": "r²SCAN, with Bader's analysis of the density", "program": "our DFT code", "known_error": "In our tests on over 100 crystals, our DFT code's and VASP's mean charges of an element differed by 0.01 e in the median, and by about 0.3 e at most, in perchlorates, where our DFT code's match a calculation with all the electrons."}, "notes": ["Sites are numbered by element in the order of the structure's list, and are given only where an element's atoms differ by 0.05 e or more.", "A Bader charge is not an oxidation state: in a salt it's usually smaller, and in an alloy it also counts how the atoms share the space.", "Our own script averages the atoms' charges, and gives any maximum of the density on a bond between two like atoms of a non-metal or metalloid to those atoms.", "Electrons between the atoms, as in an electride, count as an atom's unless the density has a maximum there.", "The values leave out spin–orbit coupling."], "structure": {"cell": {"a": 16.303, "b": 4.263, "c": 6.487}, "sites": [["Ca", "4c", 0.1428, 0.25, 0.0125], ["Pt", "4c", 0.2119, 0.25, 0.5375], ["Pt", "4c", 0.471, 0.25, 0.7481], ["Si", "4c", 0.0627, 0.25, 0.454], ["Si", "4c", 0.3111, 0.25, 0.2313], ["Si", "4c", 0.3197, 0.25, 0.8315], ["Si", "4c", 0.4627, 0.25, 0.361]], "relaxed_in": "r²SCAN", "starting_structure": "a calculated one from the Alexandria database"}, "values": {"mean_charges_e": {"Ca": 1.34, "Pt": -1.72, "Si": 0.53}, "charges_of_unlike_sites_e": {"Pt1": -1.68, "Pt2": -1.77, "Si1": 0.84, "Si2": 0.33, "Si3": 0.53, "Si4": 0.4}, "mean_basin_volumes_Å3": {"Ca": 11.9, "Pt": 22.8, "Si": 13.8}}, "ground_state": {"method": "r²SCAN", "program": "our DFT code", "energy_above_hull_meV_per_atom": 106, "magnetic_order": "none"}, "run_times": {"this_property": ["Our DFT code, r²SCAN single point with Bader charges (28 atoms, 192 k-points): 50 s on 16 vCPUs (Intel Xeon)."]}}